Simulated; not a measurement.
{"formula": "KSrZnF6", "space_group": "Imma", "property": "altermagnetism and spin splitting", "method": {"name": "r²SCAN", "program": "dft", "known_error": "Its classing of a given order agreed with a second analysis for all 137 antiferromagnets in our tests, and r²SCAN overstated the largest splitting by 40% in the one metal that we set against photoemission (Yang et al., arXiv:2405.12575)."}, "notes": ["These values belong to the calculated collinear order, which may well not be the real one, and another order would have others.", "The remaining notes are on the crystal's structure and ground state.", "r²SCAN can choose the wrong magnetic order, or give one to a crystal that really has none."], "caution": "Some of these results are doubtful; see the notes after them.", "structure": {"cell": {"a": 7.638, "b": 7.721, "c": 9.646}, "sites": [["K", "4e", 0, 0.25, 0.5879], ["Sr", "4a", 0, 0, 0], ["Zn", "4c", 0.25, 0.25, 0.25], ["F", "4e", 0, 0.25, 0.1695], ["F", "4e", 0, 0.25, 0.8579], ["F", "16j", 0.2053, 0.0793, 0.383]], "relaxed_in": "r²SCAN", "starting_structure": "a calculated one from the Alexandria database"}, "values": {"is_altermagnet": true, "largest_spin_moment_within_a_sphere_μB": 0.28, "wave_type": "d", "mean_splitting_in_the_top_1_eV_of_filled_states_eV": 0.009, "mean_splitting_in_the_bottom_1_eV_of_empty_states_eV": 0.007, "largest_splitting_in_those_filled_states_eV": 0.12, "is_clearly_below_other_sorts_of_order": false, "best_other_order_less_best_altermagnet_meV_per_magnetic_atom": 0.7}, "ground_state": {"method": "r²SCAN", "program": "dft", "energy_above_hull_meV_per_atom": 40, "magnetic_order": "antiferromagnetic"}, "notes_on_the_results": {"notes": ["In the calculated order, spins are opposed in all of the Zn–Zn pairs at 3.82 Å. The real crystal's pattern can be another.", "It is an altermagnet, of d-wave type. No translation or inversion takes one spin's atoms to the other's, but a twofold rotation does. So the two spins' bands are split, with a sign that changes across two surfaces through Γ. Of the orders that were searched, the best that isn't an altermagnet lies within 1 meV per Zn of it, which is too close to rank. That compares the best order of each sort on the structure and k-points of the search's rougher runs, and so leaves out what each gains by relaxing. An order that alternates from cell to cell is no altermagnet. For each of the 4 distinct ways to double the cell, the one that is most like this order was also run, with no atom moved from this order's own relaxed structure. The lowest of those, which alternates across the (110) planes, lies 5.9 meV per Zn higher. The energy that is given for the best other order counts the lowest of the doubled cells too.", "The splittings leave out spin–orbit coupling, and are between each band and the same band of the other spin at its k-point. A mean splitting is over a mesh of 251 k-points that is skewed to keep off the planes where symmetry allows no splitting. The largest splitting found in the top 1 eV of the filled states is 0.12 eV, between −0.67 and −0.55 eV from the valence top, at the zone-boundary point k = (0.5, 0, 0.5). Bands are paired in order of energy, which understates a splitting where they cross. Here k is in the reciprocal axes of the conventional cell.", "The remaining notes are on the crystal's structure and ground state.", "Where a spin is spread over several atoms, as here, the gap in r²SCAN was typically about half of HSE06's in our tests."]}, "run_times": {"this_property": ["r²SCAN single point with band energies (18 atoms, 5×5×5 k-mesh, bands at 125 k-points, spin-polarised): 48 s on 16 vCPUs (Intel Xeon).", "r²SCAN single point, 5 runs (spin-polarised): from 12 s (18 atoms, 4×4×4 k-mesh) to 34 s (36 atoms, 32 k-points) on 16 vCPUs (Intel Xeon), summing to 2.0 min.", "Together these used 45 vCPU-minutes."]}}